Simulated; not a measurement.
{"formula": "C10H12S4", "space_group": "P-1", "property": "band gap under pressure", "method": {"name": "r²SCAN+rVV10, from cells of slightly less and more volume with the shape and atoms relaxed, at 0 K", "program": "dft", "known_error": "In our tests of r²SCAN on nine mostly stiff crystals without moments, the gap's dE/d ln V was on average 1.0 eV from the measured one and its dE/dP 7 meV per GPa, though a soft crystal's error per GPa can be many times that."}, "notes": ["Its molecules, chains or layers are only weakly bound to one another, so the modulus, and any slope per GPa, is rough.", "The remaining notes are on the crystal's structure and ground state.", "In a crystal of molecules, the gap in r²SCAN+rVV10 was typically 35 to 45% narrower than by G₀W₀ in our tests."], "caution": "Some of these results are doubtful; see the notes after them.", "structure": {"cell": {"a": 5.963, "b": 6.28, "c": 7.767, "alpha": 107.12, "beta": 100.11, "gamma": 95.57}, "sites": [["C", "2i", 0.0151, 0.1132, 0.0298], ["C", "2i", 0.2671, 0.7652, 0.5774], ["C", "2i", 0.3129, 0.1916, 0.6901], ["C", "2i", 0.3878, 0.0084, 0.1884], ["C", "2i", 0.4097, 0.984, 0.7003], ["H", "2i", 0.2297, 0.7662, 0.4344], ["H", "2i", 0.1413, 0.1862, 0.7224], ["H", "2i", 0.1007, 0.7403, 0.616], ["H", "2i", 0.4191, 0.3471, 0.785], ["H", "2i", 0.3501, 0.6186, 0.5803], ["H", "2i", 0.2915, 0.2012, 0.5496], ["S", "2i", 0.2097, 0.753, 0.0405], ["S", "2i", 0.2774, 0.2568, 0.1726]], "relaxed_in": "r²SCAN+rVV10", "starting_structure": "a measured one from the Crystallography Open Database"}, "values": {"gap_slope_with_pressure_meV_per_GPa": -57.2, "gap_slope_with_log_volume_eV": 0.69, "least_direct_gap_slope_with_log_volume_eV": 0.68, "hydrostatic_bulk_modulus_GPa": 12.1}, "ground_state": {"method": "r²SCAN+rVV10", "program": "dft", "energy_above_hull_meV_per_atom": 165, "band_gap_eV": 2.12, "magnetic_order": "none"}, "notes_on_the_results": {"notes": ["With 2% less and more volume (steps of 0.02 in ln V), and the shape and atoms relaxed, the pressure changes by +0.26 and −0.22 GPa, which is a bulk modulus of 12.1 GPa. Each 1% of volume changes a by 0.27%, b by 0.37% and c by 0.38%, and the angles too.", "The r²SCAN+rVV10 gap changes by −12 meV when squeezed and by +16 meV when stretched, so dE/d ln V is 0.69 eV and dE/dP is −57.2 meV per GPa.", "The gap stays direct, so the least direct gap has nearly the same slope.", "A slope of under 1 eV in the volume is within the method's error, so even its sign is unsure.", "The remaining notes are on the crystal's structure and ground state.", "Its volume ends 8% smaller than in the measured structure from which it began. The calculation leaves out thermal and zero-point expansion."]}, "run_times": {"this_property": ["r²SCAN+rVV10 relaxation in a fixed cell, 11 runs (26 atoms, 160 k-points): from 12 s (4 steps) to 62 s (3 steps) on 16 vCPUs, summing to 6.8 min.", "r²SCAN+rVV10 single point with band energies, 3 runs (26 atoms, 45 k-points): from 7 s (bands at 64 k-points) to 13 s (bands at 69 k-points) on 16 vCPUs (Intel Xeon), summing to 28 s.", "Together these used 1.9 vCPU-hours."]}}